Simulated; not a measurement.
{"formula": "AgSn4", "space_group": "P4/nbm", "property": "Bader charges", "method": {"name": "r²SCAN, with Bader's analysis of the density", "program": "our DFT code", "known_error": "In our tests on over 100 crystals, our DFT code's and VASP's mean charges of an element differed by 0.01 e in the median, and by about 0.3 e at most, in perchlorates, where our DFT code's match a calculation with all the electrons."}, "notes": ["A Bader charge is not an oxidation state: in a salt it's usually smaller, and in an alloy it also counts how the atoms share the space.", "Our own script averages the atoms' charges, and gives any maximum of the density on a bond between two like atoms of a non-metal or metalloid to those atoms.", "Electrons between the atoms, as in an electride, count as an atom's unless the density has a maximum there.", "The values leave out spin–orbit coupling.", "The remaining notes are on the crystal's structure and ground state.", "r²SCAN puts grey tin, the reference for Sn, about 0.1 eV per atom too far below white tin, the metal (against the real difference in Mehl et al., arXiv:2010.07168). So a metal's formation energy can be about 0.1 eV too high for each Sn atom, as our fit to measured intermetallics also finds, with a wide scatter. That changes its energy above the hull only where elemental Sn is a competing phase."], "structure": {"origin_choice": 2, "cell": {"a": 6.476, "c": 6.175}, "sites": [["Ag", "2a", 0.25, 0.25, 0], ["Sn", "8m", 0.0679, 0.9321, 0.2766]], "relaxed_in": "r²SCAN", "starting_structure": "a calculated one, made by putting other elements into a structure from the Materials Project or the Crystallography Open Database and relaxing it with the learned potential PET-OMat"}, "values": {"mean_charges_e": {"Ag": -0.4, "Sn": 0.1}, "mean_basin_volumes_Å3": {"Ag": 21.0, "Sn": 27.1}}, "ground_state": {"method": "r²SCAN", "program": "our DFT code", "energy_above_hull_meV_per_atom": 151, "magnetic_order": "none"}, "run_times": {"this_property": ["Our DFT code, r²SCAN single point with Bader charges (10 atoms, 360 k-points): 25 s on 4 vCPUs (AMD EPYC)."]}}